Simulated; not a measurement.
{"subject": "A step of wet etching: the Ge–H bond of GeH₂(SiH₃)–H, attacked in water by peracetic acid with HF, as an oxidant, with 3 further water molecules", "context": "The cluster is a free molecule that stands for one site of SiGe, with no lattice to hold it. The etchant is met in mixtures of HF, H₂O₂ and acetic acid. Clusters and etchants are crossed systematically, so this needn't be a workable etch, and one step's rate isn't a film's etch rate.", "cluster_smiles": "[SiH3][GeH2:1][H:2]", "etchant_smiles": "[OH:3][O:4]C(C)=O.F", "numbered_atoms": "1 is the centre, 2 leaves it, and 3 or an atom like it attacks, and parts from 4. Protons on N, O, S and halogens are free to move, so the names are of the starting forms.", "total_charge": 0, "method": {"search": "A learned potential (OrbMol-v2), with a correction for the solvent that we fitted to DFT, searched at random for the complexes, intermediates and saddles, with protons passing directly or by way of the other molecules. It kept only paths on which the named etchant breaks the named bond, though a water may bind the centre too, and which leave the cluster's other bonds whole. So an attack by another of the molecules, on another bond or on a capping group may be faster. Most of that search ran on a quicker network that we taught to copy the potential, which then refined the lowest. All structures are closed shells, so no path by way of radicals, or of the solid's own electrons and holes, was searched.", "structures_and_vibrations": "B3LYP-D4 in PySCF, in a C-PCM continuum of water with SMD's radii (but at least 2 Å for metals), then converged the lowest candidates, followed each saddle downhill to both its ends by relaxations in short steps, and gave the vibrations, by differences of its forces. Its basis is def2-SVP on H to F, and def2-TZVP on heavier atoms without the main groups' f functions, with diffuse functions on N, chalcogens and halogens. Every structure, vibration and energy here is from DFT or beyond. ", "energies": "Final energies are single points by PySCF, in the def2-TZVPD basis with density fitting, in SMD's continuum of water at 25 °C, with SMD18's radii for Br and I and at least 2 Å for each metal. Elements past Kr have def2's scalar-relativistic core potentials, and there is no other relativity, no spin–orbit coupling and no counterpoise correction. The second continuum is C-PCM, with 1.2 times the van der Waals radii (1.32 Å for H, and at least 2.4 Å for metals) and no surface tensions. The values in a vacuum are on the same structures. There most ions with two or more negative charges don't bind their last electrons, which only the basis holds in. CCSD(T) is a composite estimate of its basis limit in a vacuum, with ωB97M-V's solvation energy added: Hartree–Fock in quadruple zeta, MP2's correlation extrapolated from triple and quadruple zeta (both by PySCF), and Psi4's DLPNO-CCSD(T) less its local MP2 in triple zeta, with its normal cut-offs, but for a tight one on pairs and looser ones on triples. The bases are jun-cc-pV(n+d)Z for H, B to F and Al to Cl, cc-pwCVnZ for the d block, and aug-cc-pwCVnZ less its highest diffuse shell for the heavier p block, with core potentials from Cu on. The d block's outer cores and the heavier p block's d shells are correlated, and other cores are frozen. On 14 small reactions of ours, the local approximation was 0.014 eV (0.6% of their mean size) from canonical CCSD(T) on average, and at most 0.04 eV (3%), and bound every complex a little too weakly.", "charges_and_bond_orders": "Charges, Wiberg's bond orders (both in intrinsic atomic orbitals) and frontier levels are ωB97M-V's in SMD. Atoms are numbered by their lines in that point's own structure, and angles are in degrees.", "free_energies": "A free energy adds to each method's energy the zero-point and thermal terms of a rigid rotor and harmonic oscillator, with Grimme's free-rotor entropy for soft modes, at 1 mol/L. Each state is the lowest arrangement that was found for it, with no symmetry number or entropy of conformers, so values are for one bond. Changes of conformer and of hydrogen bonds, the moves of protons away from an intermediate's centre or within the reactants' and products' complexes, and a metal's uptake of water are all taken to be fast.", "barriers_and_rates": "The barrier is the largest rise in free energy along the path, from the separate reactants, their complex, or any intermediate that is reached before that rise's top. B3LYP-D4, with estimated thermal terms, judges which minima off the path are so reached. But where such a minimum seemed deep enough to raise the barrier, and its way in lay within about 30 kJ/mol of that top, ωB97M-V at 25 °C settles it for all methods. Every method's barrier is along the path that is lowest by ωB97M-V, which needn't be its own lowest. Rates are Eyring's, with no tunnelling or recrossing. The continuum is that of pure water at 25 °C at every temperature, which is a rough stand-in for a hot or concentrated bath, and its own entropy is counted in the energy. Bringing molecules together costs a gas's entropy here, so a barrier from the separate reactants probably grows too fast with temperature, by roughly 15 kJ/mol in 100 K, and these rates give no reliable activation energy."}, "known_errors": "These calculations missed their check against measurements, in every method. On 31 measured rates of molecules in water, ωB97M-V's barriers are 13 kJ/mol (17%) off on average, which is over a hundredfold in rate. It orders 49 of 53 clearly different pairs of molecules' rates rightly, but its differences are about as far off as the measured ones are large. Against 19 etch rates of Si, Ge and their compounds, each taken as one site's barrier, it's 27 kJ/mol (30%) off, and orders only 16 of 21 clear pairs rightly, so it doesn't predict selectivities. Its 22 activation energies are 30 kJ/mol (51%) too low on average. No molecule tested an oxidation, fluoride's attack on Si, or any bond of Si or Ge but Si–O, and nothing tested HfO₂, ZrO₂, a low-k film or any III–V compound but AlN. For bonds of Ge, ωB97M-V rightly makes SiGe slower than Si in TMAH, but with a barrier 40 kJ/mol (46%) too high. That of Ge in H₂O₂ is 57 (83%) too high, which wrongly makes it slower than Si there, though it really etches far faster. In our oxidations by peroxides, ωB97M-V is on average 14 kJ/mol (about 12% of the barrier) above CCSD(T) at 100 highest saddles whose O–O is over 1.7 Å, by up to 49, but on average level with it at 292 shorter ones. So a barrier with a long O–O is probably too high, and its choice between two mechanisms with unlike O–O lengths is unreliable. The products' complex is the lowest oxidised form that was found, which may lie further steps beyond the last saddle. In our own tests, three new searches in place of the one, with an earlier and less thorough way of following them up, moved 102 barriers by 4 kJ/mol (6%) on average, 13 of them by over 10, and by at most 26. Converging and vibrating the structures again in a triple-zeta basis on every atom moved 21 smaller cases' barriers by 1.2 kJ/mol (1.4%) on average, and by at most 4. The forces leave out the grid's response. Adding it, on a finer grid, moved 34 structures' free energies by 0.3 kJ/mol on average (0.4% of a typical barrier), and by at most 3.", "separate_reactants": {"about": "The zero of every level is the cluster alone at 1 mol/L, and the etchant together with its waters at 1 mol/L, each in the continuum. That leaves out the coming together of C₂H₄O₃ and HF from a dilute bath, whose free energy is +7 kJ/mol by ωB97M-V at 1 mol/L, from three waters round each.", "cluster": {"centre": "Ge2", "centre's_charge": 0.23, "centre's_neighbours": [{"atoms": "Ge2–H6", "group": "H, which leaves", "length_ang": 1.542, "bond_order": 0.97, "charge": -0.09}, {"atoms": "Ge2–Si1", "group": "SiH₃", "length_ang": 2.39, "bond_order": 1.01, "charge": 0.43, "angle_from_the_leaving_atom": 111}, {"atoms": "Ge2–H7", "group": "H", "length_ang": 1.542, "bond_order": 0.97, "charge": -0.09, "angle_from_the_leaving_atom": 108}, {"atoms": "Ge2–H8", "group": "H", "length_ang": 1.542, "bond_order": 0.97, "charge": -0.09, "angle_from_the_leaving_atom": 108}], "highest_filled_eV": -10.049, "lowest_empty_eV": 1.314}, "etchant_with_its_waters": {"molecules": "C₂H₄O₃ + HF + 3 H₂O", "highest_filled_eV": -11.069}}, "mechanism": "oxidation in one step", "lowest_path_found": [{"point": "the reactants' complex", "molecules": "C₂H₄O₃ + GeSiH₆ + HF + 3 H₂O", "free_energy_at_25_C_kJ_per_mol": {"ωB97M-V": 26.1, "PBE0-D3(BJ)": 24.5, "r²SCAN-D4": 26.8, "LC-ωPBE-D3(BJ)": 24.1, "ωB97M-V in C-PCM": 33.9}, "energy_without_thermal_terms_by_ωB97M-V_kJ_per_mol": -21.4, "centre": "Ge2", "centre's_charge": 0.22, "centre's_neighbours": [{"atoms": "Ge2–H3", "group": "H, which leaves", "length_ang": 1.545, "bond_order": 0.97, "charge": -0.09}, {"atoms": "Ge2–Si1", "group": "SiH₃", "length_ang": 2.388, "bond_order": 1.01, "charge": 0.43, "angle_from_the_leaving_atom": 110}, {"atoms": "Ge2–H16", "group": "H", "length_ang": 1.543, "bond_order": 0.97, "charge": -0.08, "angle_from_the_leaving_atom": 108}, {"atoms": "Ge2–H17", "group": "H", "length_ang": 1.538, "bond_order": 0.97, "charge": -0.09, "angle_from_the_leaving_atom": 108}]}, {"point": "saddle 1", "what": "Between the two ends of its descents, Ge2–O4 forms, H3–O4 forms, Ge2–H3 breaks and O4–O5 breaks.", "unstable_mode_per_cm": "779i", "that_mode_mostly_changes": ["H3–O4", "Ge2–H3"], "free_energy_at_25_C_kJ_per_mol": {"ωB97M-V": 130.7, "PBE0-D3(BJ)": 100.0, "r²SCAN-D4": 68.5, "LC-ωPBE-D3(BJ)": 148.2, "ωB97M-V in C-PCM": 136.1}, "energy_without_thermal_terms_by_ωB97M-V_kJ_per_mol": 95.6, "centre": "Ge2", "centre's_charge": 0.28, "centre's_neighbours": [{"atoms": "Ge2–H3", "group": "H, which leaves", "length_ang": 1.634, "bond_order": 0.67, "charge": 0.02}, {"atoms": "Ge2–Si1", "group": "SiH₃", "length_ang": 2.393, "bond_order": 0.99, "charge": 0.45, "angle_from_the_leaving_atom": 106}, {"atoms": "Ge2–O4", "group": "OH(O)", "length_ang": 2.987, "bond_order": 0.12, "charge": -0.43, "hydrogen_bonds_accepted": 0, "angle_from_the_leaving_atom": 8}, {"atoms": "Ge2–H16", "group": "H", "length_ang": 1.539, "bond_order": 0.97, "charge": -0.07, "angle_from_the_leaving_atom": 106}, {"atoms": "Ge2–H17", "group": "H", "length_ang": 1.541, "bond_order": 0.97, "charge": -0.07, "angle_from_the_leaving_atom": 105}], "other_changing_bonds": [{"atoms": "H3–O4", "length_ang": 1.391, "bond_order": 0.27}, {"atoms": "O4–O5", "length_ang": 1.735, "bond_order": 0.63}], "other_imaginary_modes_counted_as_real_per_cm": ["5i"]}, {"point": "the products' complex", "molecules": "C₂H₄O₂ + GeSiH₅F + 4 H₂O", "free_energy_at_25_C_kJ_per_mol": {"ωB97M-V": -347.2, "PBE0-D3(BJ)": -339.6, "r²SCAN-D4": -331.5, "LC-ωPBE-D3(BJ)": -346.4, "ωB97M-V in C-PCM": -337.6}, "energy_without_thermal_terms_by_ωB97M-V_kJ_per_mol": -409.9, "centre": "Ge2", "centre's_charge": 0.71, "centre's_neighbours": [{"atoms": "Ge2–H3", "group": "H(O), which leaves", "length_ang": 3.047, "bond_order": 0, "charge": 0.39}, {"atoms": "Ge2–Si1", "group": "SiH₃", "length_ang": 2.393, "bond_order": 0.97, "charge": 0.44}, {"atoms": "Ge2–F9", "group": "F", "length_ang": 1.834, "bond_order": 0.56, "charge": -0.59, "hydrogen_bonds_accepted": 0}, {"atoms": "Ge2–H16", "group": "H", "length_ang": 1.534, "bond_order": 0.94, "charge": -0.09}, {"atoms": "Ge2–H17", "group": "H", "length_ang": 1.538, "bond_order": 0.95, "charge": -0.08}]}], "barrier": {"at_25_C_kJ_per_mol": {"ωB97M-V": 130.7, "PBE0-D3(BJ)": 100.0, "r²SCAN-D4": 68.5, "LC-ωPBE-D3(BJ)": 148.2, "ωB97M-V in C-PCM": 136.1}, "range_over_the_methods_kJ_per_mol": 79.7, "that_range_as_percent_of_ωB97M-V's_barrier": 61, "by_ωB97M-V_it_runs": "from the separate reactants to saddle 1", "its_parts_by_ωB97M-V_kJ_per_mol": {"energy_in_a_vacuum": 93.6, "the_continuum": 2.0, "zero_point_energy": -6.8, "thermal_enthalpy": 3.7, "minus_T_times_entropy": 38.2}, "the_same_rise_by_the_structures'_B3LYP-D4_kJ_per_mol": 87.7}, "rates": [{"celsius": 25, "barrier_by_ωB97M-V_kJ_per_mol": 130.7, "log10_of_the_rate_per_second_with_1_mol_per_L_of_etchant_with_its_parts_together": {"ωB97M-V": -10.1, "PBE0-D3(BJ)": -4.7, "r²SCAN-D4": 0.8, "LC-ωPBE-D3(BJ)": -13.2, "ωB97M-V in C-PCM": -11.0}}, {"celsius": 80, "barrier_by_ωB97M-V_kJ_per_mol": 138.7, "log10_of_the_rate_per_second_with_1_mol_per_L_of_etchant_with_its_parts_together": {"ωB97M-V": -7.6, "PBE0-D3(BJ)": -3.1, "r²SCAN-D4": 1.6, "LC-ωPBE-D3(BJ)": -10.2, "ωB97M-V in C-PCM": -8.4}}], "net_reaction": {"about": "That bond's reaction with the neutral reagent, between separate molecules in the continuum with no explicit water, each at 1 mol/L but for water, which is pure. The path's own products may differ from these, as by taking up water. Against eight measured equilibria, ωB97M-V's net reactions are 28 kJ/mol (109%) too favourable for the four in which HF replaces a borate's OH, and 6 (47%) off on average for the rest.", "smiles": "CC(=O)OO + [SiH3][GeH3] >> CC(=O)O + [OH][GeH2][SiH3]", "free_energy_at_25_C_kJ_per_mol": {"ωB97M-V": -354.8, "PBE0-D3(BJ)": -347.1, "r²SCAN-D4": -340.2, "LC-ωPBE-D3(BJ)": -356.3, "CCSD(T)": -361.1, "ωB97M-V in C-PCM": -346.0}, "energy_without_thermal_terms_by_ωB97M-V_kJ_per_mol": -362.2}, "starts_in_the_search": 7305, "doubts": ["Some of these results are doubtful; see the notes after them."], "series": ["Ge–H, with H or SiH₃ on the centre, in which what changes is the number of SiH₃ groups on the centre", "Ge(SiH₃)–H, with H or OH on the centre, in which what changes is the number of OH groups on the centre", "Ge(SiH₃)–H, with H or F on the centre, in which what changes is the number of F groups on the centre", "GeH₂(SiH₃)–H with each etchant"], "structures_ang": {"the separate cluster": ["Si -0.064 -1.006 -0.659", "Ge 0.063 0.990 0.649", "H -1.444 -1.201 -1.174", "H 0.865 -0.924 -1.816", "H 0.305 -2.189 0.162", "H -0.323 2.220 -0.197", "H 1.495 1.201 1.182", "H -0.896 0.911 1.854"], "the reactants' complex": ["Si 0.035 3.218 -0.486", "Ge 1.910 2.357 0.716", "H 1.654 2.449 2.236", "O 0.618 -1.755 0.554", "O 1.243 -1.502 -0.703", "C 0.570 -0.627 -1.486", "C 1.364 -0.305 -2.713", "O -0.517 -0.166 -1.206", "F -3.324 -2.261 1.019", "O -1.165 -3.572 0.028", "O -0.246 -0.087 2.705", "O -2.277 -0.122 0.917", "H -1.233 2.627 0.007", "H -0.032 4.692 -0.293", "H 0.168 2.946 -1.940", "H 3.174 3.184 0.398", "H 2.201 0.887 0.372", "H -0.057 -2.490 0.346", "H 2.193 -1.007 -2.864", "H 1.768 0.712 -2.585", "H 0.691 -0.303 -3.582", "H -2.004 -3.216 0.401", "H -1.678 -0.154 0.135", "H -1.009 -4.410 0.490", "H 0.177 0.775 2.842", "H 0.296 -0.528 2.021", "H -2.874 -1.309 0.991", "H -1.645 -0.032 1.678"], "saddle 1": ["Si -0.501 2.951 2.562", "Ge -1.483 2.290 0.482", "H -0.341 1.418 -0.296", "O 0.294 0.611 -1.234", "O 1.188 -0.374 -2.349", "C 2.060 -1.130 -1.741", "C 2.898 -1.940 -2.709", "O 2.223 -1.204 -0.523", "F -2.269 -2.239 0.230", "O 1.044 -0.201 1.728", "O -1.937 -0.623 -1.921", "O -1.400 -1.111 2.154", "H 0.922 3.311 2.348", "H -0.599 1.844 3.544", "H -1.230 4.135 3.085", "H -2.712 1.375 0.622", "H -1.806 3.465 -0.461", "H -0.572 0.158 -1.511", "H 2.568 -1.825 -3.749", "H 3.942 -1.604 -2.614", "H 2.846 -2.997 -2.410", "H -2.097 -1.260 -1.189", "H 1.412 -0.505 0.862", "H 1.656 -0.541 2.397", "H -1.891 -1.740 1.059", "H -1.792 -1.170 -2.708", "H -0.475 -0.754 1.986", "H -1.952 -0.339 2.356"], "the products' complex": ["Si 2.523 0.517 1.865", "Ge 2.473 -0.185 -0.422", "H 0.831 2.162 -1.463", "O -0.083 2.507 -1.478", "O -1.473 -1.898 -0.045", "C -0.738 -1.780 0.934", "C 0.046 -2.920 1.514", "O -0.535 -0.634 1.556", "F 2.469 1.404 -1.339", "O -3.092 0.073 -1.130", "O -1.600 1.015 -3.241", "O -1.519 1.606 0.603", "H 2.352 -0.653 2.756", "H 3.851 1.136 2.108", "H 1.462 1.524 2.095", "H 1.206 -0.861 -0.962", "H 3.749 -0.861 -0.954", "H -0.546 1.987 -2.179", "H 0.044 -2.876 2.612", "H 1.092 -2.814 1.179", "H -0.348 -3.880 1.160", "H -1.116 0.274 -3.636", "H -2.560 -0.681 -0.785", "H -2.830 0.790 -0.518", "H -0.974 0.168 1.123", "H -2.167 0.606 -2.539", "H -0.935 1.991 -0.111", "H -1.583 2.280 1.296"]}, "notes_on_the_results": {"doubts": ["The structures' own method gives a barrier 43 kJ/mol lower, so ωB97M-V's own saddle may lie elsewhere."]}, "run_times": ["search by a learned potential (OrbMol-v2) plus a model of solvation (28 atoms): 734 s on 32 vCPUs (AMD EPYC).", "convergence of saddles, with the descents to their ends, by B3LYP-D4 in C-PCM water, in PySCF (28 atoms): 979 s on 8 vCPUs (AMD EPYC).", "relaxation of the lowest candidates by B3LYP-D4 in C-PCM water, in PySCF, 2 runs (28 atoms): 554 to 721 s each on 8 vCPUs (AMD EPYC, Intel Xeon).", "vibrations by B3LYP-D4 in C-PCM water, in PySCF, 4 runs (20 to 28 atoms): 291 to 1,229 s each on 16 vCPUs (AMD EPYC).", "search by a learned potential (OrbMol-v2) plus a model of solvation, 4 runs (8 to 9 atoms): 20 to 279 s each on 4 vCPUs (AMD EPYC).", "relaxation of the lowest candidates by B3LYP-D4 in C-PCM water, in PySCF, 5 runs (8 to 20 atoms): 14 to 468 s each on 4 vCPUs (AMD EPYC).", "vibrations by B3LYP-D4 in C-PCM water, in PySCF, 4 runs (8 to 9 atoms): 50 to 107 s each on 4 vCPUs (AMD EPYC).", "search by a learned potential (OrbMol-v2) plus a model of solvation (20 atoms): 1,059 s on 16 vCPUs (AMD EPYC).", "def2-TZVPD single points in PySCF, in four functionals in SMD water, and in ωB97M-V also in C-PCM and a vacuum, 8 runs (8 to 28 atoms): 44 to 1,396 s each on 4 vCPUs (AMD EPYC, Intel Xeon)."]}